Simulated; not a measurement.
{"formula": "Rb2KBiF6", "space_group": "Fm-3m", "property": "infrared spectrum", "method": {"name": "r²SCAN, from the harmonic vibrations at Γ and the Born charges", "program": "dft", "known_error": "In our tests of r²SCAN on 200 measured infrared and Raman lines of 41 crystals, half of the frequencies were within 1.6% and nine in ten within 7%, soft ones worst, but no intensity was compared with a measurement."}, "notes": ["By symmetry, the optical modes are A1g + Eg + 2T2g, seen in Raman spectra alone; 4T1u, seen in infrared spectra alone; and T1g + T2u, seen in neither.", "Only a few kinds of bond are examined in naming a mode's motion, so it may also stretch others.", "The lines are at their harmonic, transverse frequencies, and a negative one is imaginary. Stability away from Γ wasn't calculated. Intensities are areas, averaged over directions and for a mole of the formula as it's written. A relative one has the largest as 100, and is null where symmetry forbids the line. Only the main shares of the kinetic energy are given.", "The values leave out spin–orbit coupling.", "The remaining notes are on the crystal's structure and ground state.", "A real form can lie above another if it is made at high pressure or temperature. DFT can also misrank two forms, as r²SCAN puts rutile above anatase, and hcp Co above bcc.", "Without spin–orbit coupling, the gap in r²SCAN of a compound of Pb, Bi or Po can be far wider than the real one, as it is in PbTe and Bi₂Te₃.", "With spin–orbit coupling a gap in r²SCAN is usually too narrow, so it needn't be nearer the real one than the gap without."], "caution": "Some of these results are doubtful; see the notes after them.", "values": {"infrared_active_lines": 4, "strongest_line_cm-1": null, "as_calculated_for_the_unstable_structure": {"strongest_line_cm-1": 331, "its_intensity_km_per_mol": 1791, "total_intensity_km_per_mol": 2145, "highest_polar_longitudinal_frequency_cm-1": 425, "lines": [{"frequency_cm-1": -95, "symmetry": "T1g", "relative_intensity": null, "raman_active": false, "kinetic_energy": "F 100%", "motion": "turns BiF₆ groups"}, {"frequency_cm-1": -67, "symmetry": "T1u", "relative_intensity": 19, "raman_active": false, "kinetic_energy": "F 62%, Rb 37%"}, {"frequency_cm-1": -39, "symmetry": "T2u", "relative_intensity": null, "raman_active": false, "kinetic_energy": "F 100%", "motion": "bends BiF₆ groups"}, {"frequency_cm-1": -34, "symmetry": "T2g", "relative_intensity": null, "raman_active": true, "kinetic_energy": "Rb 88%"}, {"frequency_cm-1": 81, "symmetry": "T1u", "relative_intensity": 0, "raman_active": false, "kinetic_energy": "F 32%, Rb 31%, Bi 30%"}, {"frequency_cm-1": 149, "symmetry": "T2g", "relative_intensity": null, "raman_active": true, "kinetic_energy": "F 88%", "motion": "bends BiF₆ groups"}, {"frequency_cm-1": 188, "symmetry": "T1u", "relative_intensity": 0, "raman_active": false, "kinetic_energy": "K 78%, Bi 20%"}, {"frequency_cm-1": 331, "symmetry": "T1u", "relative_intensity": 100, "raman_active": false, "kinetic_energy": "F 84%", "motion": "stretches Bi–F antisymmetrically"}, {"frequency_cm-1": 394, "symmetry": "Eg", "relative_intensity": null, "raman_active": true, "kinetic_energy": "F 100%", "motion": "stretches Bi–F antisymmetrically"}, {"frequency_cm-1": 483, "symmetry": "A1g", "relative_intensity": null, "raman_active": true, "kinetic_energy": "F 100%", "motion": "stretches Bi–F symmetrically"}]}}, "structure": {"cell": {"a": 9.486}, "sites": [["Rb", "8c", 0.25, 0.25, 0.25], ["K", "4a", 0, 0, 0], ["Bi", "4b", 0.5, 0.5, 0.5], ["F", "24e", 0.2633, 0, 0]], "relaxed_in": "r²SCAN", "starting_structure": "a measured one from the Crystallography Open Database"}, "ground_state": {"method": "r²SCAN", "program": "dft", "energy_above_hull_meV_per_atom": 50, "magnetic_order": "none"}, "notes_on_the_results": {"notes": ["No line or strength counts as a value, since the structure is unstable.", "The Born charges, as means over directions and each element's atoms, are 1.20 for Rb, 1.27 for K, 3.58 for Bi and −1.21 for F. A line's dipole needn't follow from the mean Born charges, since their principal values run from −2.14 to −0.74 for F.", "An imaginary frequency means that in r²SCAN the crystal would distort along that vibration. Moving the atoms along the vibration at 95i cm⁻¹ would lower the space group to I4/m, R-3 or C2/m, or further, depending on how its components are combined.", "The remaining notes are on the crystal's structure and ground state.", "Another structure of this formula, one from Alexandria in space group P2_1/c, lies 43 meV per atom below the crystal."]}, "run_times": {"this_property": ["r²SCAN DFPT Γ-point phonons, permittivity and Born charges with their ground state (10 atoms, 4×4×4 k-mesh, further k-points of its own for the field's response): 17 s on 16 vCPUs (AMD EPYC)."]}}